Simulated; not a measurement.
{"formula": "Mg30FeSnO32", "space_group": "P4/mmm", "property": "orbital make-up of the electronic states", "method": {"name": "r²SCAN+U (U = 2.5 eV on Fe), with Löwdin's projections of the states", "program": "our DFT code", "known_error": "In our tests on eleven compounds of Cr to Ni, VASP's U, which acts on other orbitals than our DFT code's, gave the d states 1 to 9 points more of the valence edge, in one made the lowest empty state another band's, and moved the d states' centre up by up to 0.4 eV and the anion's p down by up to 0.6 in the five where those were compared, while another choice of orbitals often changes a share by 10 to 60% of itself."}, "notes": ["Our DFT code projects the states on free atoms' orbitals, made orthogonal by Löwdin's method, and our own script averages over energy, so counts and shares are approximate.", "A shell's centre is the mean energy of the middle 80% of its filled states, over all its element's atoms, and its marks are the means around their 10% and 90% points. Its count includes its share of the bonds, so a formally empty shell has one too.", "What a shell has below the lowest energy that is counted, as in the 2s bands of N, O and F, is left out, so its count can be short.", "Energies are from the valence-band top, and states are counted down to −12 eV, or −17 for Sn 5s. A shell may have gaps between its marks, so its centre is a mean and needn't be a level. Weight in a distant band can pull a mark far out, and the centre too.", "The U lowers the filled states of the shell that it acts on and raises the empty ones, so these figures depend on its size.", "The shares of the highest filled and the lowest empty state are means over any states that are degenerate with them. Those within 0.3 eV can differ, since a flatter band nearby can outweigh that state.", "The rest of the states lies in shells that aren't named, such as most elements' outer s, or in no orbital, as between the atoms. At the lowest empty state it is so large that the named shells are a poor description. Most metals' empty p shells aren't projected on, so their neighbours' counts and shares take in part of that weight.", "These states are calculated without spin–orbit coupling, which would split Sn 5p.", "The remaining notes are on the crystal's structure and ground state.", "In our tests on oxides, the gap in r²SCAN with a U missed measured ones by 0.5 eV on average, and was about as often too wide as too narrow.", "r²SCAN+U can choose the wrong magnetic order, or give one to a crystal that really has none."], "caution": "The crystal's structure or ground state is in some doubt; see the notes after the results.", "values": {"filled_shells": {"Fe 3d": {"electrons_per_atom": 6.2, "centre_eV": -4.36, "lower_mark_eV": -7.4, "upper_mark_eV": -1.4}, "Sn 5s": {"electrons_per_atom": 1.7, "centre_eV": -4.84, "lower_mark_eV": -9.5, "upper_mark_eV": 0.0}, "Sn 5p": {"electrons_per_atom": 1.1, "centre_eV": -6.83, "lower_mark_eV": -7.8, "upper_mark_eV": -4.8}, "O 2p": {"electrons_per_atom": 5.5, "centre_eV": -5.2, "lower_mark_eV": -7.2, "upper_mark_eV": -3.9}}, "shares_within_0.3_eV_of_the_valence_band_top_percent": {"O 2p": 46, "Sn 5s": 39, "Fe 3d": 3, "the rest": 12}, "shares_within_0.3_eV_of_the_conduction_band_bottom_percent": {"Fe 3d": 80, "O 2p": 5, "Sn 5p": 4, "the rest": 11}, "shares_of_the_highest_filled_state_percent": {"O 2p": 48, "Sn 5s": 37, "Fe 3d": 3, "the rest": 12}, "shares_of_the_lowest_empty_state_percent": {"Fe 3d": 19, "Sn 5s": 4, "O 2p": 4, "Sn 5p": 4, "the rest": 69}}, "structure": {"cell": {"a": 8.515, "c": 8.487}, "sites": [["Mg", "1a", 0, 0, 0], ["Mg", "1b", 0, 0, 0.5], ["Mg", "2e", 0, 0.5, 0.5], ["Mg", "2f", 0, 0.5, 0], ["Mg", "4j", 0.25, 0.25, 0], ["Mg", "4k", 0.2455, 0.2455, 0.5], ["Mg", "8s", 0.2492, 0, 0.2492], ["Mg", "8t", 0.2438, 0.5, 0.2457], ["Fe", "1c", 0.5, 0.5, 0], ["Sn", "1d", 0.5, 0.5, 0.5], ["O", "2g", 0, 0, 0.2495], ["O", "2h", 0.5, 0.5, 0.2304], ["O", "4i", 0, 0.5, 0.2479], ["O", "4l", 0.2482, 0, 0], ["O", "4m", 0.2465, 0, 0.5], ["O", "4n", 0.2396, 0.5, 0], ["O", "4o", 0.2297, 0.5, 0.5], ["O", "8r", 0.2506, 0.2506, 0.2503]], "relaxed_in": "r²SCAN+U (U = 2.5 eV on Fe)", "starting_structure": "a calculated one from the Materials Project"}, "ground_state": {"method": "r²SCAN+U", "program": "our DFT code", "energy_above_hull_meV_per_atom": 65, "magnetic_order": "antiferromagnetic"}, "notes_on_the_results": {"notes": ["The remaining notes are on the crystal's structure and ground state.", "The lowest calculated mixture of competing phases rests on the fitted energy of Fe, with which that metal's compounds are usually off by 0.1 eV for each of its atoms, and seldom by over 0.3. Alloys and other metal-rich compounds of Fe are left out in r²SCAN+U, and one of them might lower the mixture.", "The electrons with a U may settle in several states, and this is the lowest that a search found in this cell."]}, "run_times": {"this_property": ["Our DFT code, r²SCAN+U single point with density of states (128 atoms, 3×3×3 k-mesh, 7×7×7 k-mesh for the density of states, spin-polarised): 14 min on 16 vCPUs (Intel Xeon)."]}}